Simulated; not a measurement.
{"formula": "Sr5CaTe6", "space_group": "C2/m", "property": "band gap", "method": {"name": "HSE06, without phonons or spin–orbit coupling, but for the values that name the coupling", "program": "dft", "known_error": "In our tests on 150 semiconductors to which it gave 1 to 4 eV, HSE06 missed the measured gap by 0.3 eV on average, and was up to about 1 eV too narrow in ionic ones."}, "notes": ["HSE06's band edges were sought on its k-mesh, at points where the ground state's bands lie at or near their edges, and where its own levels pointed to a narrower gap. So a place that symmetry doesn't fix is usually taken from those bands, and is only rough.", "The change that spin–orbit coupling makes to the gap is from HSE06 made self-consistent with it.", "In our tests on 16 gaps under 4 eV, HSE06 with the coupling was 0.2 eV narrower than measured on average, and it can be 1 eV narrower in an ionic crystal.", "Coordinates of k are in the reciprocal axes of the conventional cell."], "structure": {"cell": {"a": 8.102, "b": 14.033, "c": 8.101, "beta": 109.48}, "sites": [["Sr", "2a", 0, 0, 0], ["Sr", "4g", 0, 0.3318, 0], ["Sr", "4h", 0, 0.1662, 0.5], ["Ca", "2d", 0, 0.5, 0.5], ["Te", "4i", 0.2561, 0, 0.7462], ["Te", "8j", 0.2449, 0.3368, 0.7455]], "relaxed_in": "r²SCAN+rVV10", "starting_structure": "a calculated one from the Alexandria database"}, "values": {"band_gap_eV": 2.42, "gap_type": "indirect", "valence_top_at": "Γ", "conduction_bottom_at": "zone-boundary point k = (0, 1, 0)", "least_direct_gap_eV": 3.04, "least_direct_gap_at": "near k = (0, 0.8, 0)", "band_gap_with_spin_orbit_eV": 2.11, "least_direct_gap_with_spin_orbit_eV": 2.83}, "ground_state": {"method": "r²SCAN+rVV10", "program": "dft", "energy_above_hull_meV_per_atom": 6, "band_gap_eV": 2.05, "band_gap_with_spin_orbit_eV": 1.77, "magnetic_order": "none"}, "run_times": {"this_property": ["HSE06 single point with band energies, 2 runs (12 atoms): 12 s (8 k-points, bands at 1 k-point) and 27 s (3×3×3 k-mesh, bands at 5 k-points) on 16 vCPUs (AMD EPYC).", "HSE06+SOC single point with band energies (12 atoms, 8 k-points, bands at 1 k-point): 70 s on 32 vCPUs (AMD EPYC).", "Together these used 48 vCPU-minutes."]}}